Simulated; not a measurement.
{"formula": "Y3CuSnSe7", "space_group": "P6_3", "property": "band gap", "method": {"name": "HSE06, without phonons or spin–orbit coupling, but for the values that name the coupling", "program": "dft", "known_error": "In our tests on 80 compounds of Cu or Ag, HSE06 missed the measured gap by 0.35 eV on average, and was usually too narrow."}, "notes": ["HSE06's band edges were sought on its k-mesh, at points where the ground state's bands lie at or near their edges, and where its own levels pointed to a narrower gap. So a place that symmetry doesn't fix is usually taken from those bands, and is only rough.", "The change that spin–orbit coupling makes to the gap is from HSE06 made self-consistent with it.", "Coordinates of k are in the reciprocal axes of the conventional cell."], "structure": {"cell": {"a": 10.2, "c": 6.519}, "sites": [["Y", "6c", 0.1545, 0.3584, 0], ["Cu", "2a", 0, 0, 0.3942], ["Sn", "2b", "1/3", "2/3", 0.5707], ["Se", "2b", "1/3", "2/3", 0.1831], ["Se", "6c", 0.0802, 0.5585, 0.7513], ["Se", "6c", 0.1183, 0.2631, 0.4216]], "relaxed_in": "r²SCAN", "starting_structure": "a calculated one from the Materials Project"}, "values": {"band_gap_eV": 1.93, "gap_type": "direct", "valence_top_at": "near k = (0, 0, 0.36)", "conduction_bottom_at": "near k = (0, 0, 0.36)", "least_direct_gap_eV": 1.93, "band_gap_with_spin_orbit_eV": 1.85, "least_direct_gap_with_spin_orbit_eV": 1.85}, "ground_state": {"method": "r²SCAN", "program": "dft", "energy_above_hull_meV_per_atom": 31, "band_gap_eV": 1.37, "band_gap_with_spin_orbit_eV": 1.31, "magnetic_order": "none"}, "run_times": {"this_property": ["HSE06 single point with band energies (24 atoms, 36 k-points, bands at 4 k-points): 2.2 min on 32 vCPUs (Intel Xeon).", "HSE06 single point with band energies (24 atoms, 12 k-points, bands at 1 k-point): 33 s on 16 vCPUs (AMD EPYC).", "HSE06+SOC single point with band energies (24 atoms, 12 k-points, bands at 1 k-point): 7.7 min on 32 vCPUs (Intel Xeon).", "Together these used 5.4 vCPU-hours."]}}